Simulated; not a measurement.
{"formula": "SiOF2", "space_group": "Pbcm", "property": "effective masses", "method": {"name": "r²SCAN+rVV10 without spin–orbit coupling or phonons, as the bare bands' conductivity masses, averaged over each edge's carriers at 300 K", "program": "The DFT code and BoltzTraP2 26.3.1", "known_error": "In our tests against HSE06 with spin–orbit coupling, r²SCAN's mean masses were 8% off for the electrons of 12 semiconductors and 13% off for the holes of nine, which were mostly too light."}, "notes": ["A carrier's mass is the harmonic mean over directions.", "The distance to the next band is the least at one k-point, among the states within 0.1 eV of the edge.", "The remaining notes are on the crystal's structure and ground state.", "The gap of a halide in r²SCAN+rVV10 is typically 25 to 35% too narrow, by our tests."], "structure": {"cell": {"a": 7.021, "b": 5.553, "c": 5.321}, "sites": [["Si", "4d", 0.2318, 0.1085, 0.25], ["O", "4c", 0.2895, 0.25, 0], ["F", "4d", 0.0097, 0.0616, 0.25], ["F", "4d", 0.3325, 0.8566, 0.25]], "relaxed_in": "r²SCAN+rVV10", "starting_structure": "a calculated one from the Open Quantum Materials Database"}, "values": {"electron_mass_mₑ": 0.57, "electron_masses_by_direction_mₑ": {"along c": 0.54, "along b": 0.58, "along a": 0.59}, "electron_density_of_states_mass_mₑ": 0.57, "effective_density_of_conduction_states_at_300_K_per_cm3": 1.1e+19, "conduction_bottom_at": "Γ", "distance_to_the_next_conduction_band_eV": 2.53, "hole_mass_mₑ": 2.5, "hole_masses_by_direction_mₑ": {"along c": 0.89, "along a": 26, "along b": 26}, "hole_density_of_states_mass_mₑ": 6.3, "effective_density_of_valence_states_at_300_K_per_cm3": 3.9e+20, "valence_top_at": "Γ", "distance_to_the_next_valence_band_eV": 0.0}, "ground_state": {"method": "r²SCAN+rVV10", "program": "dft", "energy_above_hull_meV_per_atom": 11, "magnetic_order": "none"}, "notes_on_the_results": {"notes": ["The remaining notes are on the crystal's structure and ground state.", "The crystal lies 11 meV per atom above another structure of this formula, one from our own calculations in space group P2_12_12_1."]}, "run_times": {"this_property": ["r²SCAN+rVV10 single point with band energies, 5 runs (16 atoms, 48 k-points): from 7 s (bands at 60 k-points) to 17 s (bands at 253 k-points) on 16 vCPUs, summing to 51 s.", "BoltzTraP2, band interpolation and Boltzmann transport (16 atoms, 3 bands, 447 irreducible k-points): 3 s on 4 vCPUs (AMD EPYC).", "Together these used 14 vCPU-minutes."]}}